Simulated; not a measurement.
{"material": "amorphous SiO₂/largely crystalline HfO₂ with an oxide layer of 50% Al and 50% Ca", "family": "dipole layers between amorphous silica and largely crystalline hafnia", "design": {"dopant": "Ca", "codopant": "Al", "share": 50}, "added_cations_1e14_per_cm2": {"Al": 3.63, "Ca": 3.63}, "method": "Learned potentials made this structure. NEP89 quenched the two films, and PET-MAD relaxed them, and then, with every mass set to 25 u, melted the middle of the stack at 5000 K, held it at 3200 K for 4.5 ps, cooled it to 1400 K in 9 ps and then to 100 K, and relaxed it. r²SCAN at 500 eV (PAW, Γ point, dipole correction) then relaxed it for up to 12 steps, towards 0.12 eV/Å. Atoms tagged 0 stayed where the potentials put them, and those tagged 2 moved as one body. The undoped stacks' and crystalline oxides' values were calculated beforehand in the DFT code, with the same PAW files. A threshold shift is the vacuum step of a blank, which is the same stack with a layer of HfO₂, less this stack's.", "check_against_measurements": "This method missed its check: for six elements, differences between mean shifts were 0.32 V off, where 0.25 was allowed and predicting no change gives 0.44. That supports a large change's direction, and not its size. The other quantities are unchecked. Measured with Al alone, in other stacks: +40 mV for each 10¹⁴/cm² (Suarez-Segovia et al., IEEE Electron Device Letters), and +0.12 V for 0.56 nm of its oxide (Zheng et al., IEEE Transactions on Electron Devices, 2022). No measured shift was compared for Ca.", "limits": "There is no silicon channel, gate metal or fixed charge, and the layer was put at the interface by hand. The potentials have no explicit long-range electrostatics. PET-MAD's energies favour large dipoles more than r²SCAN's do, so it probably exaggerates differences between layers. The slab's free faces can set its gap. The melt's height is fixed by an assumed volume for each oxide, which the added thickness mostly repeats.", "note": "This is one small glass. Its step scatters from glass to glass by 0.6 to 1.2 V, depending on the layer, so only the mean of many is a prediction. A state's shares are as the DFT code divides it among the atoms, and another division would give other shares.", "zero_of_the_shifts": "The blank only adds HfO₂ to HfO₂, which should shift nothing, yet its vacuum step lies 0.26 ± 0.05 V from that of the stack with no layer, for an unknown cause. So the zero of these shifts is unsure by about that much, and those from the blank were mostly more negative than the measured ones.", "threshold_shift_of_all_cells_V": {"mean": -0.407, "standard_error": 0.08, "cells": 128, "mean_from_the_stack_with_no_layer": -0.143}, "r2SCAN": {"vacuum_step_hafnia_less_silica_eV": -0.954, "slab_gap_eV": 4.312, "highest_filled_state_shares": {"O": 0.95, "Si": 0.0, "Hf": 0.04, "Al": 0.0, "Ca": 0.0}, "lowest_empty_state_shares": {"O": 0.39, "Si": 0.0, "Hf": 0.6, "Al": 0.0, "Ca": 0.01}, "threshold_shift_V": -0.726, "largest_force_left_eV_per_angstrom": 0.116, "dopants": {"Al": {"effective_coordination_number": 4.39, "oxygen_bond_angstrom": 1.803, "share_of_its_oxygens_on_Si": 0.31, "share_of_its_oxygens_on_Hf": 0.69}, "Ca": {"effective_coordination_number": 4.66, "oxygen_bond_angstrom": 2.411, "share_of_its_oxygens_on_Si": 0.56, "share_of_its_oxygens_on_Hf": 0.62}}, "Si_O_Si_bridges": 40, "oxygens_on_one_Si": 16, "O_O_bonds": 0}, "structure_from_the_learned_potentials": {"cell_angstrom": [10.5, 10.5, 29.0], "elements": "O O Si O O Si O Si Si O O O Si O O O O O O O O O O Si O O O O O Si Si O Si Si O O O O Si O O O O Si Si O Si Si Si O O Si Si O Si O O O Si O O O Si O Si O O Si O O O Si O O Hf O O O Hf O Hf O O O O O O Hf O O Hf O O O O O Hf O Hf O Hf O Hf O Hf Hf O Hf Hf Hf O Hf O O Hf O O Hf O Hf O Hf O O O O O O O O Hf Hf O Hf O O O O Hf O Hf O O O O Al Al O O O Ca Al O O Ca Ca O O O O Ca Al", "tags": "101110010000011110111100011001100101111000100010100000101101001000011010121221211211122112111121122211222212222121212122112212211112111222211212111111111111111111", "positions_angstrom": [[6.578, 6.735, 11.142], [4.267, 9.809, 9.036], [2.465, 1.341, 12.056], [2.726, 0.604, 19.35], [0.833, 1.601, 12.235], [1.011, 0.326, 6.989], [6.202, 9.382, 7.115], [7.45, 0.092, 12.289], [4.406, 6.244, 7.457], [1.91, 1.123, 5.887], [3.037, 5.492, 7.848], [6.726, 3.792, 5.428], [10.164, 8.204, 6.876], [1.208, 6.639, 10.107], [5.542, 0.901, 19.314], [3.256, 0.513, 13.188], [8.835, 2.932, 11.786], [7.624, 4.59, 7.846], [1.872, 9.139, 10.511], [3.647, 7.419, 10.968], [7.421, 5.56, 17.154], [2.765, 0.95, 10.506], [8.337, 10.475, 8.106], [10.288, 6.881, 9.417], [7.386, 8.302, 9.154], [2.287, 3.943, 9.705], [7.648, 9.046, 11.726], [5.408, 3.419, 7.709], [9.9, 5.67, 8.411], [0.943, 9.951, 16.387], [2.091, 7.641, 11.054], [10.489, 1.35, 7.694], [3.357, 1.663, 6.414], [2.969, 4.172, 11.19], [8.288, 2.269, 6.774], [3.485, 2.638, 18.048], [4.395, 4.88, 11.3], [9.63, 2.542, 14.127], [7.626, 7.783, 10.631], [9.252, 4.658, 5.924], [2.946, 2.609, 7.695], [0.332, 9.541, 6.263], [6.517, 0.189, 13.596], [2.288, 4.052, 8.023], [7.985, 3.82, 6.456], [8.599, 2.178, 9.41], [7.704, 2.564, 10.653], [4.647, 9.438, 7.495], [2.739, 10.144, 9.58], [0.233, 6.815, 6.241], [1.908, 10.267, 8.213], [6.268, 4.406, 8.699], [8.918, 1.454, 8.012], [4.84, 5.424, 6.092], [6.487, 4.373, 16.413], [10.433, 8.205, 8.49], [1.392, 7.452, 12.543], [6.661, 3.708, 10.138], [7.622, 9.087, 7.769], [9.164, 7.159, 10.62], [4.16, 0.255, 6.642], [5.475, 5.844, 8.666], [9.805, 1.886, 12.679], [4.175, 7.852, 7.248], [10.364, 5.351, 6.879], [8.543, 8.26, 6.716], [1.026, 4.237, 7.022], [1.258, 5.93, 13.192], [10.16, 5.617, 13.29], [4.233, 2.712, 5.498], [6.931, 1.228, 11.216], [5.255, 3.833, 6.113], [4.916, 5.953, 18.32], [6.63, 0.753, 23.512], [6.95, 2.491, 19.341], [6.633, 4.252, 23.522], [1.379, 0.751, 23.513], [4.879, 9.18, 18.004], [2.674, 9.493, 23.144], [9.405, 7.47, 15.674], [6.7, 5.923, 19.396], [9.4, 2.501, 21.753], [7.848, 9.769, 17.454], [8.35, 2.33, 17.766], [5.36, 5.044, 15.477], [9.071, 7.753, 23.565], [6.678, 5.999, 21.56], [8.979, 4.428, 14.492], [5.496, 4.082, 19.965], [6.675, 9.503, 21.555], [1.446, 6.162, 19.394], [0.223, 0.682, 19.943], [5.072, 0.884, 15.898], [10.413, 6.035, 18.051], [6.679, 2.509, 21.558], [0.414, 9.514, 17.925], [9.643, 4.129, 18.116], [1.427, 5.997, 21.56], [2.677, 2.497, 23.146], [6.631, 7.754, 23.514], [6.652, 9.547, 19.241], [8.043, 4.324, 19.444], [7.926, 9.499, 23.139], [4.147, 9.495, 21.753], [0.013, 0.751, 22.039], [7.927, 2.499, 23.143], [2.852, 7.864, 19.677], [7.927, 6.0, 23.145], [2.675, 5.994, 23.148], [0.012, 7.75, 22.039], [3.82, 7.747, 23.57], [4.064, 0.698, 17.61], [3.825, 4.245, 23.572], [7.682, 7.62, 18.839], [5.261, 7.747, 22.042], [0.31, 7.797, 20.016], [4.149, 5.997, 21.76], [9.555, 0.693, 18.271], [1.378, 7.746, 23.515], [0.016, 4.25, 22.043], [7.367, 3.407, 15.408], [1.585, 9.436, 19.576], [9.071, 0.747, 23.564], [9.398, 9.501, 21.747], [2.758, 4.491, 19.425], [3.819, 0.742, 23.566], [1.429, 2.507, 21.559], [0.376, 2.442, 18.044], [10.024, 4.652, 16.09], [2.334, 6.72, 17.563], [0.843, 6.699, 16.238], [5.266, 4.249, 22.047], [6.345, 7.872, 15.562], [1.845, 2.559, 19.405], [0.296, 4.241, 19.864], [4.152, 2.499, 21.759], [1.425, 9.498, 21.556], [9.075, 4.248, 23.566], [5.261, 0.747, 22.04], [5.527, 7.76, 19.978], [7.867, 7.75, 16.805], [1.382, 4.25, 23.521], [1.216, 8.596, 15.565], [9.399, 6.0, 21.756], [8.004, 0.643, 19.648], [6.003, 6.418, 14.556], [4.922, 6.507, 11.696], [2.406, 0.142, 16.596], [10.124, 0.396, 16.12], [1.883, 4.918, 12.134], [4.733, 2.057, 14.024], [4.23, 7.593, 18.638], [4.956, 7.102, 13.362], [3.212, 2.804, 12.104], [4.668, 9.343, 14.44], [9.061, 7.562, 13.385], [5.866, 3.476, 17.63], [1.816, 5.894, 14.69], [7.617, 5.89, 14.038], [9.004, 0.45, 12.703], [7.944, 1.121, 15.526], [4.316, 4.19, 18.57]]}, "structure_after_r2SCAN": {"cell_angstrom": [10.5, 10.5, 29.0], "elements": "O O Si O O Si O Si Si O O O Si O O O O O O O O O O Si O O O O O Si Si O Si Si O O O O Si O O O O Si Si O Si Si Si O O Si Si O Si O O O Si O O O Si O Si O O Si O O O Si O O Hf O O O Hf O Hf O O O O O O Hf O O Hf O O O O O Hf O Hf O Hf O Hf O Hf Hf O Hf Hf Hf O Hf O O Hf O O Hf O Hf O Hf O O O O O O O O Hf Hf O Hf O O O O Hf O Hf O O O O Al Al O O O Ca Al O O Ca Ca O O O O Ca Al", "tags": "101110010000011110111100011001100101111000100010100000101101001000011010121221211211122112111121122211222212222121212122112212211112111222211212111111111111111111", "positions_angstrom": [[6.581, 6.682, 11.08], [4.267, 9.809, 9.036], [2.43, 1.335, 12.015], [2.569, 0.613, 19.173], [0.796, 1.579, 12.154], [1.011, 0.326, 6.989], [6.202, 9.382, 7.115], [7.42, 0.072, 12.24], [4.406, 6.244, 7.457], [1.91, 1.123, 5.887], [3.037, 5.492, 7.848], [6.726, 3.792, 5.428], [10.164, 8.204, 6.876], [1.21, 6.629, 10.084], [5.379, 0.914, 19.124], [3.217, 0.513, 13.148], [8.768, 2.927, 11.796], [7.624, 4.59, 7.846], [1.886, 9.144, 10.514], [3.667, 7.389, 10.773], [7.276, 5.586, 16.986], [2.769, 0.965, 10.47], [8.337, 10.475, 8.106], [10.288, 6.881, 9.417], [7.386, 8.302, 9.154], [2.248, 3.934, 9.692], [7.613, 9.012, 11.715], [5.408, 3.419, 7.709], [9.9, 5.67, 8.411], [0.802, 10.026, 16.196], [2.128, 7.628, 10.995], [10.489, 1.35, 7.694], [3.357, 1.663, 6.414], [2.936, 4.159, 11.17], [8.288, 2.269, 6.774], [3.334, 2.654, 17.872], [4.359, 4.868, 11.263], [9.662, 2.548, 14.078], [7.622, 7.755, 10.616], [9.252, 4.658, 5.924], [2.946, 2.609, 7.695], [0.332, 9.541, 6.263], [6.48, 0.186, 13.533], [2.288, 4.052, 8.023], [7.985, 3.82, 6.456], [8.599, 2.178, 9.41], [7.672, 2.545, 10.635], [4.647, 9.438, 7.495], [2.744, 10.146, 9.572], [0.233, 6.815, 6.241], [1.908, 10.267, 8.213], [6.268, 4.406, 8.699], [8.918, 1.454, 8.012], [4.84, 5.424, 6.092], [6.364, 4.394, 16.229], [10.433, 8.205, 8.49], [1.494, 7.431, 12.5], [6.64, 3.697, 10.13], [7.622, 9.087, 7.769], [9.169, 7.16, 10.615], [4.16, 0.255, 6.642], [5.475, 5.844, 8.666], [9.781, 1.865, 12.65], [4.175, 7.852, 7.248], [10.364, 5.351, 6.879], [8.543, 8.26, 6.716], [1.026, 4.237, 7.022], [1.241, 5.932, 13.149], [10.134, 5.673, 13.221], [4.233, 2.712, 5.498], [6.908, 1.187, 11.146], [5.255, 3.833, 6.113], [4.745, 5.95, 18.13], [6.456, 0.754, 23.327], [6.804, 2.506, 19.176], [6.459, 4.253, 23.337], [1.205, 0.752, 23.327], [4.656, 9.193, 17.833], [2.5, 9.494, 22.958], [9.348, 7.509, 15.609], [6.51, 5.949, 19.22], [9.226, 2.502, 21.568], [7.672, 9.781, 17.291], [8.206, 2.334, 17.61], [5.255, 5.074, 15.275], [8.897, 7.754, 23.379], [6.504, 6.0, 21.375], [8.886, 4.412, 14.314], [5.333, 4.082, 19.776], [6.501, 9.504, 21.37], [1.358, 6.188, 19.276], [0.069, 0.658, 19.761], [5.016, 0.904, 15.789], [10.451, 6.0, 17.842], [6.505, 2.51, 21.373], [0.319, 9.518, 17.725], [9.504, 4.135, 17.953], [1.253, 5.998, 21.375], [2.503, 2.498, 22.961], [6.457, 7.755, 23.328], [6.462, 9.541, 19.07], [7.883, 4.343, 19.255], [7.752, 9.5, 22.953], [3.973, 9.496, 21.568], [-0.161, 0.752, 21.853], [7.753, 2.5, 22.957], [2.73, 7.847, 19.656], [7.753, 6.001, 22.96], [2.501, 5.996, 22.962], [-0.162, 7.751, 21.854], [3.646, 7.748, 23.385], [3.911, 0.713, 17.456], [3.651, 4.246, 23.387], [7.537, 7.632, 18.686], [5.087, 7.748, 21.857], [0.151, 7.8, 19.816], [3.975, 5.998, 21.574], [9.4, 0.685, 18.11], [1.204, 7.748, 23.33], [-0.158, 4.251, 21.858], [7.227, 3.418, 15.21], [1.458, 9.419, 19.409], [8.897, 0.748, 23.378], [9.224, 9.502, 21.562], [2.611, 4.51, 19.222], [3.645, 0.743, 23.38], [1.255, 2.508, 21.374], [0.228, 2.446, 17.876], [9.799, 4.637, 15.954], [2.338, 6.997, 17.446], [0.808, 6.842, 16.125], [5.092, 4.25, 21.861], [6.261, 7.905, 15.411], [1.688, 2.57, 19.229], [0.144, 4.246, 19.703], [3.977, 2.5, 21.574], [1.251, 9.499, 21.371], [8.9, 4.249, 23.381], [5.086, 0.748, 21.855], [5.354, 7.757, 19.773], [7.757, 7.762, 16.67], [1.208, 4.25, 23.336], [1.107, 8.693, 15.332], [9.225, 6.001, 21.571], [7.839, 0.641, 19.481], [5.936, 6.457, 14.398], [4.907, 6.503, 11.582], [2.25, 0.245, 16.401], [9.938, 0.406, 15.967], [1.842, 4.875, 12.123], [4.635, 2.142, 13.979], [3.967, 7.579, 18.405], [4.888, 7.15, 13.216], [3.18, 2.796, 12.082], [4.606, 9.373, 14.337], [9.04, 7.614, 13.347], [5.728, 3.492, 17.434], [1.758, 5.898, 14.666], [7.556, 5.936, 13.907], [8.975, 0.434, 12.633], [7.651, 1.099, 15.508], [4.176, 4.193, 18.376]]}, "run_times": ["melt and quench of 2 cells with the learned potential PET-MAD, 64 runs (162 atoms): 1,917 to 4,628 s each on 4 vCPUs (AMD EPYC, Intel Xeon).", "r²SCAN relaxation, 128 runs (162 atoms): 103 to 1,247 s each on 16 vCPUs (AMD EPYC, Intel Xeon).", "HSE06 single point, 4 runs (162 atoms): 404 to 486 s each on 16 vCPUs (AMD EPYC)."]}